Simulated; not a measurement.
{"formula": "Hg2P3Br", "space_group": "Pbcn", "property": "band gap", "method": {"name": "HSE06, without phonons or spin–orbit coupling, but for the values that name the coupling", "program": "dft", "known_error": "In our tests on 150 semiconductors to which it gave 1 to 4 eV, HSE06 missed the measured gap by 0.3 eV on average, and was up to about 1 eV too narrow in ionic ones."}, "notes": ["HSE06's band edges were sought on its k-mesh, at points where the ground state's bands lie at or near their edges, and where its own levels pointed to a narrower gap. So a place that symmetry doesn't fix is usually taken from those bands, and is only rough.", "The change that spin–orbit coupling makes to the gap is from HSE06 made self-consistent with it.", "Coordinates of k are in the reciprocal axes of the conventional cell."], "caution": "The crystal's structure or ground state is in some doubt; see the notes after the results.", "values": {"band_gap_eV": 1.64, "gap_type": "indirect", "valence_top_at": "near k = (0, 0, 0.25)", "conduction_bottom_at": "near k = (0, 0.33, 0)", "least_direct_gap_eV": 1.74, "least_direct_gap_at": "Γ", "band_gap_with_spin_orbit_eV": 1.63, "least_direct_gap_with_spin_orbit_eV": 1.74}, "structure": {"cell": {"a": 8.087, "b": 9.019, "c": 7.887}, "sites": [["Hg", "8d", 0.2158, 0.1724, 0.1065], ["P", "4c", 0, 0.3203, 0.25], ["P", "8d", 0.1128, 0.4833, 0.4232], ["Br", "4c", 0, 0.8862, 0.25]], "relaxed_in": "r²SCAN", "starting_structure": "a calculated one from the Materials Project"}, "ground_state": {"method": "r²SCAN", "program": "dft", "energy_above_hull_meV_per_atom": 0, "band_gap_eV": 1.24, "band_gap_with_spin_orbit_eV": 1.24, "magnetic_order": "none"}, "notes_on_the_results": {"notes": ["The remaining notes are on the crystal's structure and ground state.", "Learned potentials relaxed some other structures of this formula and put them higher, and DFT didn't calculate them, so one may still be lower."]}, "run_times": {"this_property": ["HSE06 single point with band energies (24 atoms, 36 k-points, bands at 4 k-points): 50 s on 32 vCPUs (AMD EPYC).", "HSE06 single point with band energies (24 atoms, 8 k-points, bands at 2 k-points): 40 s on 16 vCPUs (AMD EPYC).", "HSE06+SOC single point with band energies (24 atoms, 8 k-points, bands at 2 k-points): 2.9 min on 32 vCPUs (AMD EPYC).", "Together these used 2.2 vCPU-hours."]}}